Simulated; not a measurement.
{"formula": "K2HfBr5Cl", "space_group": "I4mm", "property": "effective masses", "method": {"name": "r²SCAN+rVV10 without spin–orbit coupling or phonons, as the bare bands' conductivity masses, averaged over each edge's carriers at 300 K", "program": "The DFT code and BoltzTraP2 26.3.1", "known_error": "In our tests against HSE06 with spin–orbit coupling, r²SCAN's mean masses were 8% off for the electrons of 12 semiconductors and 13% off for the holes of nine, which were mostly too light."}, "notes": ["A carrier's mass is the harmonic mean over directions.", "The distance to the next band is the least at one k-point, among the states within 0.1 eV of the edge.", "Spin–orbit coupling splits a degenerate valence top, and can make the holes' density-of-states mass lighter.", "The remaining notes are on the crystal's structure and ground state.", "The gap of a halide in r²SCAN+rVV10 is typically 25 to 35% too narrow, by our tests.", "With spin–orbit coupling a gap in r²SCAN+rVV10 is usually too narrow, so it needn't be nearer the real one than the gap without."], "structure": {"cell": {"a": 7.416, "c": 10.2}, "sites": [["K", "4b", 0, 0.5, 0], ["Hf", "2a", 0, 0, 0.2524], ["Br", "2a", 0, 0, -0.0022], ["Br", "8c", 0.2485, 0.2485, 0.249], ["Cl", "2a", 0, 0, 0.4903]], "relaxed_in": "r²SCAN+rVV10", "starting_structure": "a calculated one from the Alexandria database"}, "values": {"electron_mass_mₑ": 1.4, "electron_masses_by_direction_mₑ": {"in the ab plane": 0.99, "along c": 21}, "electron_density_of_states_mass_mₑ": 2.9, "effective_density_of_conduction_states_at_300_K_per_cm3": 1.2e+20, "conduction_bottom_at": "Γ", "distance_to_the_next_conduction_band_eV": 0.02, "hole_mass_mₑ": 1.4, "hole_masses_by_direction_mₑ": {"in the ab plane": 1.6, "along c": 1.2}, "hole_density_of_states_mass_mₑ": 4.3, "effective_density_of_valence_states_at_300_K_per_cm3": 2.3e+20, "valence_top_at": "Γ", "distance_to_the_next_valence_band_eV": 0.0}, "ground_state": {"method": "r²SCAN+rVV10", "program": "dft", "energy_above_hull_meV_per_atom": 18, "magnetic_order": "none"}, "notes_on_the_results": {"notes": ["Two bands meet at the valence top, to within 5 meV."]}, "run_times": {"this_property": ["r²SCAN+rVV10 single point with band energies, 3 runs (9 atoms, 45 k-points): from 11 s (bands at 1 k-point) to 33 s (bands at 27 k-points) on 4 vCPUs (Intel Xeon), summing to 56 s.", "r²SCAN+rVV10 single point with band energies, 4 runs (9 atoms, 45 k-points): from 14 s (bands at 250 k-points) to 37 s (bands at 320 k-points) on 16 vCPUs, summing to 97 s.", "BoltzTraP2, band interpolation and Boltzmann transport (9 atoms, 9 bands, 406 irreducible k-points): 15 s on 4 vCPUs (AMD EPYC).", "Together these used 31 vCPU-minutes."]}}